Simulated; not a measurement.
{"formula": "Mg(OH)2", "space_group": "P-3m1", "property": "lattice thermal conductivity", "of": {"temperature_K": 300}, "method": {"name": "harmonic phonons by finite displacements in r²SCAN+rVV10", "program": "Our DFT code for the forces and phonopy 4.13 for the interpolation, with our own scripts for the force constants and sums", "known_error": "In our tests of r²SCAN, 11 of 136 crystals with a measured structure had an imaginary mode, and in 7 crystals whose lowest mode was at 20i to 73i cm⁻¹, VASP's lay within 9 cm⁻¹ of it."}, "notes": ["The remaining notes are on the crystal's structure and ground state.", "The gap in r²SCAN+rVV10 is typically 20 to 30% too narrow, by our tests."], "caution": "Some of these results are doubtful; see the notes after them.", "values": {"conductivity_W_per_m_K": null}, "structure": {"cell": {"a": 3.134, "c": 4.612}, "sites": [["Mg", "1a", 0, 0, 0], ["O", "2d", "1/3", "2/3", 0.2249], ["H", "2d", "1/3", "2/3", 0.4333]], "relaxed_in": "r²SCAN+rVV10", "starting_structure": "a measured one from the Crystallography Open Database"}, "ground_state": {"method": "r²SCAN+rVV10", "program": "our DFT code", "energy_above_hull_meV_per_atom": 0, "magnetic_order": "none"}, "notes_on_the_results": {"notes": ["No conductivity was calculated, since the Boltzmann equation needs every phonon to be real.", "There are imaginary modes at 1 of the 14 wavevectors that were calculated. The lowest calculated mode is 143i cm⁻¹ at K. It has 64% of its kinetic energy on H and 28% on Mg. H moves furthest. So the crystal would distort at 0 K, unless zero-point motion prevents it. Heat can make such a structure stable, which harmonic phonons can't show.", "The remaining notes are on the crystal's structure and ground state.", "Learned potentials relaxed some other structures of this formula and put them higher, and DFT didn't calculate them, so one may still be lower."]}, "run_times": {"this_property": ["Our DFT code, r²SCAN+rVV10 single point, 37 runs: from 6 s (5 atoms, 288 k-points) to 15 s (15 atoms, 96 k-points) on 4 vCPUs (AMD EPYC), summing to 6.5 min.", "Our DFT code, r²SCAN+rVV10 single point, 42 runs (30 atoms, 48 k-points): 6 to 12 s each on 16 vCPUs (AMD EPYC), summing to 6.1 min.", "Our DFT code, r²SCAN DFPT permittivity and Born charges with their ground state (5 atoms, 288 k-points, further k-points of its own for the field's response): 7 s on 4 vCPUs (AMD EPYC).", "phonopy, phonon spectrum and thermal properties from given force constants (5 atoms): 4 s on 4 vCPUs (AMD EPYC).", "phonopy, phonon density of states from given force constants (5 atoms): 2 s on 4 vCPUs (AMD EPYC).", "Together these used 2.1 vCPU-hours."]}}